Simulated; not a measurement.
{"formula": "Hf5S8", "space_group": "C2/m", "property": "electric field gradients and quadrupole couplings", "method": {"name": "r²SCAN", "program": "dft", "known_error": "In our tests on 74 crystals, 83 quadrupole couplings of various elements lay typically 10% from the measured ones, and within 25% four times in five, though small ones can be far off."}, "notes": ["The gradients are for atoms at rest. Vzz is the tensor's principal value of largest size. A coupling is the size of eQVzz/h, for the isotope's tabulated quadrupole moment Q (Stone, IAEA, INDC(NDS)-0833, 2021). A site's number counts its element's sites in the structure's order.", "Spin–orbit coupling is left out, which can move the gradients at and beside Hf. In our tests it moved some heavy elements' by next to nothing, and Bi's in Bi₂Se₃ by over half."], "caution": "Some of these results are doubtful; see the notes after them.", "structure": {"cell": {"a": 12.107, "b": 7.203, "c": 8.622, "beta": 133.84}, "sites": [["Hf", "2a", 0, 0, 0], ["Hf", "4h", 0, 0.2611, 0.5], ["Hf", "4i", 0.2586, 0, 0.0077], ["S", "4i", 0.0353, 0, 0.3305], ["S", "4i", 0.4574, 0, 0.6657], ["S", "8j", 0.2084, 0.2478, 0.1707]], "relaxed_in": "r²SCAN", "starting_structure": "a guess, made by putting other elements into another crystal's structure, and relaxing or resizing it with learned potentials"}, "values": {"sites": {"Hf1": {"Vzz_1e21_V_per_m2": -26.4, "asymmetry": 0.05, "isotope": "177Hf", "quadrupole_coupling_size_MHz": 2150, "highest_NQR_line_MHz": 461}, "Hf2": {"Vzz_1e21_V_per_m2": -7.61, "asymmetry": 0.95, "isotope": "177Hf", "quadrupole_coupling_size_MHz": 620, "highest_NQR_line_MHz": 120}, "Hf3": {"Vzz_1e21_V_per_m2": -15.7, "asymmetry": 0.25, "isotope": "177Hf", "quadrupole_coupling_size_MHz": 1277, "highest_NQR_line_MHz": 272}, "S1": {"Vzz_1e21_V_per_m2": -1.7, "asymmetry": 0.99, "isotope": "33S", "quadrupole_coupling_size_MHz": 2.85, "highest_NQR_line_MHz": 1.64}, "S2": {"Vzz_1e21_V_per_m2": -0.37, "asymmetry": 0.01, "Vzz_axis": "towards a neighbouring Hf", "isotope": "33S", "quadrupole_coupling_size_MHz": 0.623, "highest_NQR_line_MHz": 0.311}, "S3": {"Vzz_1e21_V_per_m2": -1.55, "asymmetry": 0.86, "Vzz_axis": "at 86° to its shortest bond (to Hf)", "isotope": "33S", "quadrupole_coupling_size_MHz": 2.6, "highest_NQR_line_MHz": 1.45}}}, "ground_state": {"method": "r²SCAN", "program": "dft", "energy_above_hull_meV_per_atom": 29, "magnetic_order": "none"}, "notes_on_the_results": {"notes": ["At S2, a coarser mesh of k-points changes the gradient by 10%.", "By Löwdin's projections, S1's p orbital along the axis of Vzz holds 1.58 electrons, and the two across it 1.54 each on average; S2's p orbital along the axis of Vzz holds 1.54 electrons, and the two across it 1.52 each on average; S3's p orbital along the axis of Vzz holds 1.56 electrons, and the two across it 1.53 each on average. These counts move charge from anions to cations, so they compare only between sites with like neighbours, and to about 0.03 electron. In our tests an imbalance of under 0.2 electron followed the gradient poorly.", "At Hf1, Hf2 and Hf3, a coarser mesh of k-points may change the gradient by up to a quarter, or by 0.04 × 10²¹ V/m² where it is small.", "Where the asymmetry is near 1, Vzz's sign and axis say little.", "The remaining notes are on the crystal's structure and ground state.", "The crystal lies 29 meV per atom above another structure of this formula, one built by analogy with a form of InHf₄S₈, in space group R-3m."]}, "run_times": {"this_property": ["r²SCAN single point with electric field gradients, 2 runs (13 atoms): 18 s (7×7×7 k-mesh) and 32 s (9×9×9 k-mesh) on 16 vCPUs (AMD EPYC).", "r²SCAN single point (13 atoms, 7×7×7 k-mesh): 40 s on 16 vCPUs (AMD EPYC).", "Together these used 24 vCPU-minutes."]}}